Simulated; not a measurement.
{"formula": "CuPN2", "space_group": "I-42d", "property": "point defect", "of": {"defect": "O on N's site"}, "method": {"name": "HSE06 supercell at one k-point, with the atoms held where r²SCAN left them after a search in PBEsol, and corrected for its size", "program": "VASP 6.6.1, with our DFT code for the band gap and the permittivities, and pydefect 0.10.1 for the correction", "known_error": "Twenty donors' levels were 0.13 eV from measured ones on average, but the eight deeper than 0.1 eV were 0.3 off and the worst 1.2."}, "notes": ["Charges from +1 to −1 were calculated, in a supercell of 96 atoms whose images lie 9.9 Å apart. There, at one mean-value k-point, away from Γ, VASP relaxed nine defect structures with PBEsol, and then, with r²SCAN, the best at each charge that the defect held. A relaxation stops, often at its first step in the second functional, once it is predicted to gain under 4 meV more in the first or 8 meV in the second, and that gain is counted. One that runs out of steps may have up to 50 meV left. The size correction (after Kumagai and Oba) uses a static permittivity of 10.3 to 10.4 by axis.", "Only the nearest neighbours are listed, so longer bonds may be left out.", "The remaining notes are on the crystal's structure and ground state.", "The gap in r²SCAN is typically 20 to 30% too narrow, by our tests."], "caution": "Some of these results are doubtful; see the notes after them.", "structure": {"cell": {"a": 4.461, "c": 7.692}, "sites": [["Cu", "4a", 0, 0, 0], ["P", "4b", 0, 0, 0.5], ["N", "8d", 0.3341, 0.25, 0.125]], "relaxed_in": "r²SCAN", "starting_structure": "a calculated one from the Materials Project"}, "values": {"host_band_gap_eV": 3.29, "stable_charges": [1, -1], "transition_levels": [{"charges": "+1/-1", "above_valence_band_eV": 2.1, "below_conduction_band_eV": 1.19}]}, "ground_state": {"method": "r²SCAN", "program": "our DFT code", "energy_above_hull_meV_per_atom": 16, "magnetic_order": "none"}, "notes_on_the_results": {"notes": ["VASP then ran HSE06 on four of the defect's structures and on the perfect cell, with the atoms held. Those are the states that were stable in r²SCAN or might become so, and the hybrid hasn't tested any other charge. The valence-band top is the perfect cell's highest level, moved by r²SCAN's step from its k-point to the true top, and the gap of 3.3 eV is HSE06's by our DFT code.", "As the Fermi level rises through the gap, the defect's charge goes from +1 to −1. (+1/−1) lies 2.10 eV above the valence-band top and 1.19 eV below the conduction-band bottom. It takes more than one electron at once (negative U), and there the charge 0 lies 0.43 eV higher.", "Counting from the valence-band top, the study from r²SCAN's energies, in the same gap, has (+1/−1) at 2.12 eV.", "At a charge of +1, it has 2 P at 1.66 Å, where N had 2 P at 1.65 Å and 2 Cu at 2.09 Å (of which 2 Cu are now 2.48 Å away). At a charge of −1, it has 1 P at 1.50 Å and 2 Cu at 2.09 to 2.13 Å, where N had 2 P at 1.65 Å and 2 Cu at 2.09 Å (of which 1 P is now 2.91 Å away), and lies 0.3 Å off the site, and one P atom has moved 1.0 Å away from the defect's site.", "HSE06 often makes so wide a gap too narrow, by a few tenths of an eV or, in the widest, by over 2 eV, so levels may lie further from one edge or both than is given, and one just inside the true gap may be missed."]}, "run_times": {"this_property": ["Our DFT code, r²SCAN single point (8 atoms, 5×5×5 k-mesh): 5 s on 4 vCPUs (AMD EPYC).", "Our DFT code, HSE06 single point with band energies (8 atoms, 5×5×5 k-mesh, bands at 2 k-points): 12 s on 16 vCPUs (AMD EPYC).", "Our DFT code, r²SCAN single point with band energies (8 atoms, 245 k-points, bands at 4 k-points): 7 s on 4 vCPUs (AMD EPYC).", "Our DFT code, r²SCAN DFPT Γ-point phonons, permittivity and Born charges with their ground state (8 atoms, 200 k-points, further k-points of its own for the field's response): 14 s on 16 vCPUs (AMD EPYC).", "pydefect, finite-size charge corrections, 13 runs: 2 to 4 s each on 4 vCPUs (AMD EPYC), summing to 37 s.", "Its runs, timed or not, include those on the perfect crystal, and the semilocal search for the defect's structures."]}}